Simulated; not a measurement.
{"formula": "KIrF6", "space_group": "R-3", "property": "Mössbauer parameters", "of": {"nucleus": "193Ir"}, "method": {"name": "r²SCAN", "program": "dft", "known_error": "These runs use the DFT code's usual PAW data, as the ground state did."}, "notes": ["The hyperfine field rests on the calculated magnetic order, leaves out its orbital and dipolar parts, which can be as large, and isn't given as a value. It has hardly been tested at this nucleus, and may be several times off.", "Spin–orbit coupling is left out, which can move the gradients at and beside Ir. In our tests it moved some heavy elements' by next to nothing, and Bi's in Bi₂Se₃ by over half.", "The gradients are those of the magnetic state, whose order, uneven filling of the orbitals or slight distortion can give a site a gradient or an asymmetry that the structure's symmetry forbids.", "The gradient at Ir depends on how its open d shell is filled, which spin–orbit coupling, left out here, can change. In our tests on four salts of Fe with nearly degenerate d orbitals, the splittings were mostly 1.6 to 3 times too large.", "The remaining notes are on the crystal's structure and ground state.", "The magnetic orders were compared without spin–orbit coupling, which is strong on Ir, and can change which is lowest.", "r²SCAN can choose the wrong magnetic order, or give one to a crystal that really has none."], "caution": "The crystal's structure or ground state is in some doubt; see the notes after the results.", "structure": {"cell": {"a": 7.437, "c": 7.307}, "sites": [["K", "3a", 0, 0, 0], ["Ir", "3b", 0, 0, 0.5], ["F", "18f", 0.0632, 0.2295, 0.6524]], "relaxed_in": "r²SCAN", "starting_structure": "a calculated one from the Materials Cloud three-dimensional crystals database, as copied in the data set Massive Atomic Diversity"}, "values": {"sites": {"Ir": {"isomer_shift_mm_per_s": -0.39, "quadrupole_splitting_mm_per_s": 7.21, "Vzz_1e21_V_per_m2": 46.4, "asymmetry": 0.21, "Vzz_axis": "at right angles to c", "contact_hyperfine_field_T": null}}}, "ground_state": {"method": "r²SCAN", "program": "dft", "energy_above_hull_meV_per_atom": 0, "magnetic_order": "antiferromagnetic"}, "notes_on_the_results": {"notes": ["The parameters are for atoms at rest. Velocities are for the γ ray of 73 keV. The splitting has the sign of eQVzz, for the ground level's tabulated quadrupole moment Q of +751 mb (Stone, IAEA, INDC(NDS)-0833, 2021).", "At Ir the calculation gives a contact hyperfine field of size 82.5 T.", "By Löwdin's projections in the DFT code, Ir's d orbitals hold 6.39 electrons, and dxy + dx²−y² − (dxz + dyz)/2 − dz² is +0.57, with z along the axis of Vzz. These counts move charge from anions to cations, so they compare only between sites with like neighbours, and to about 0.03 electron. A positive imbalance makes Vzz more positive, but uneven p orbitals, which aren't counted, often outweigh it.", "The isomer shift is against Ir metal, from the density at the nucleus by a straight line that is fitted to the measured shifts of 7 sites. So few sites make the known error itself unsure, and five of them are complex ions, which we calculated in salts of our own choice.", "The remaining notes are on the crystal's structure and ground state.", "In its magnetic order, a distortion strains the crystal by up to 1.6% and shifts atoms by up to 0.04 Å, which is averaged out in the structure that is given.", "Without a U, the gap in r²SCAN of a compound with moments on an open d shell can be several times too narrow.", "By the formula's charges, its Ir has four 5d electrons, and in an octahedron spin–orbit coupling usually leaves such an ion with no moment (J = 0). So the real crystal may well have no moments on Ir, and no order of them. In our tests K₂OsBr₆ and Ba₂YIrO₆ kept their moments even with the coupling, though both are really non-magnetic (Warzanowski et al., doi:10.1103/PhysRevB.108.125120, 2023; and Hammerath et al., arXiv:1707.06027, 2017)."]}, "run_times": {"this_property": ["r²SCAN single point with electric field gradients (16 atoms, 160 k-points, spin-polarised): 1.9 min on 4 vCPUs (Intel Xeon).", "r²SCAN single point (16 atoms, 160 k-points, spin-polarised): 22 s on 16 vCPUs (AMD EPYC).", "Together these used 13 vCPU-minutes."]}}